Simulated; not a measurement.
{"material": "amorphous Si₆₃Ca₁₄Zn₁₂Zr₁₁ oxide", "nominal_atomic_percent": {"Ca": 5.11, "O": 63.5, "Si": 22.99, "Zn": 4.38, "Zr": 4.01}, "how_its_cells_were_made": "The learned potential PET-MAD-S 1.6 cooled 6 melts of about 100 atoms (starting temperature 3500 to 4200 K) at 78 to 92 K/ps, with its pressure corrected to DFT's, to 45% of their starting temperature, and then to 300 K in a few ps. VASP, in r²SCAN+rVV10 without spin, then relaxed each glass's atoms and volume at 0 K. Springs kept the hot anions from pairing. So fast a quench leaves more disorder than a real glass has, and the composition may really crystallise or unmix.", "cell": "Number 6 of 6. One cell's values scatter about the glass's.", "atoms_in_the_cell": {"Ca": 6, "O": 64, "Si": 23, "Zn": 4, "Zr": 4}, "structure": {"method": "A learned potential's quench, last relaxed in r²SCAN+rVV10 by our DFT code.", "cubic_cell_side_angstrom": 11.216, "positions_angstrom": {"Ca": [[7.19, 5.7, 8.56], [7.46, 1.41, 7.03], [5.43, 0.46, 3.03], [6.49, 7.33, 4.83], [6.55, 8.93, 8.75], [3.74, 6.46, 10.49]], "O": [[8.07, 6.07, 10.74], [3.81, 5.73, 5.9], [4.61, 0.46, 5.64], [3.18, 0.47, 1.61], [3.44, 7.19, 8.07], [6.28, 10.82, 7.54], [7.29, 1.07, 4.34], [4.05, 7.54, 3.97], [8.64, 6.47, 4.81], [10.23, 8.75, 1.94], [2.37, 5.43, 3.7], [1.43, 7.46, 10.49], [10.96, 9.43, 9.9], [1.93, 5.16, 0.13], [1.87, 2.83, 1.38], [7.84, 1.21, 10.72], [9.01, 11.09, 6.12], [4.27, 2.58, 2.6], [9.65, 11.09, 0.81], [2.17, 9.31, 8.75], [0.7, 10.85, 2.02], [5.85, 7.16, 10.11], [4.05, 7.34, 1.25], [8.9, 2.57, 8.73], [3.83, 1.43, 8.14], [2.77, 9.32, 2.55], [11.05, 8.1, 4.54], [10.74, 7.85, 7.18], [2.7, 3.95, 8.25], [5.06, 5.27, 3.65], [10.58, 5.82, 0.14], [10.91, 5.5, 3.5], [0.63, 5.4, 9.07], [8.81, 5.58, 2.01], [5.94, 5.28, 0.82], [0.66, 1.14, 5.71], [4.19, 9.42, 7.01], [0.85, 3.59, 4.83], [8.25, 7.7, 8.12], [0.05, 3.31, 7.68], [7.87, 8.74, 3.36], [7.05, 7.74, 1.21], [6.85, 2.17, 2.04], [2.06, 1.57, 3.64], [1.93, 8.44, 6.2], [4.93, 5.13, 8.41], [7.2, 10.48, 1.3], [8.1, 9.86, 10.09], [5.89, 6.97, 6.94], [1.13, 3.03, 10.09], [8.85, 3.68, 11.19], [6.59, 3.29, 9.66], [0.87, 6.06, 5.79], [9.37, 2.51, 3.46], [9.77, 10.9, 3.47], [2.09, 9.86, 0.01], [5.37, 9.28, 2.55], [9.24, 2.65, 6.18], [5.51, 2.72, 6.89], [7.22, 3.82, 3.81], [3.76, 3.39, 10.82], [9.06, 4.93, 7.54], [6.16, 9.6, 5.19], [3.05, 2.52, 5.82]], "Si": [[8.24, 10.94, 0.03], [2.82, 1.92, 2.29], [1.67, 2.21, 5.08], [7.76, 2.3, 3.39], [2.88, 8.63, 7.48], [0.74, 6.0, 10.56], [10.37, 10.37, 2.06], [4.24, 1.75, 6.6], [0.52, 7.66, 5.95], [6.94, 9.07, 2.06], [2.14, 10.39, 1.52], [4.02, 8.29, 2.49], [0.94, 5.15, 4.46], [5.33, 10.36, 6.34], [8.02, 2.7, 10.14], [1.26, 9.07, 10.07], [2.2, 3.54, 11.19], [9.66, 3.45, 7.52], [1.17, 3.89, 8.67], [6.64, 6.6, 0.16], [4.52, 6.22, 7.27], [9.11, 5.22, 0.46], [3.77, 5.96, 4.3]], "Zn": [[9.11, 4.57, 3.81], [9.6, 8.73, 8.9], [9.22, 6.72, 6.72], [8.0, 10.26, 4.72]], "Zr": [[10.02, 1.08, 5.0], [5.76, 3.96, 2.31], [9.76, 7.32, 3.27], [4.55, 3.18, 8.91]]}}, "density": {"method": "The volume that VASP's r²SCAN+rVV10 gave after the learned potential's quench.", "known_error": "It was 4% from the measured density (root mean square) in 45 oxide glasses and dense films.", "g_per_cm3": 2.99}, "thermal_conductivity": {"method": "Calculated by the harmonic theory of Allen and Feldman, in r²SCAN+rVV10 without spin, by our plane-wave PAW DFT code. That relaxed the cell's atoms again at its volume, to 0.003 eV/Å, and found its force constants by perturbation theory, at 500 eV and Γ. They were interpolated to 4×4×4 wavevectors, with the long-ranged forces of the Born charges. A mode's diffusivity sums its couplings to the others by the heat flux, and we gave that sum's delta function a Gaussian's standard deviation of 1.3 meV, which is four spacings of the lower half of the modes. The modes have Bose–Einstein statistics, and the structure is frozen at every temperature. Anharmonicity, the long free paths of sound waves, any electrons' heat and a film's interfaces are left out.", "known_error": "It usually reads low, and it failed its check on films. For about 55 bulk oxide glasses at room temperature, it gave a median 0.8 of the measured value, and 0.65 to 1.1 for eight in ten. About a quarter of those were measured as diffusivities, which we multiplied by our own heat capacities. For 19 oxide and nitride films the median was 0.8 too, but that range was 0.5 to 1.6, and it predicted the changes between one laboratory's films no better than assuming none. In–Zn and In–Ga–Zn oxides read 0.45 to 0.75, and no oxide of Hf or Zr could be checked. Other temperatures are nearly unchecked, and the cold values can be much lower still, as Si₃N₄'s was at 100 K.", "at_300_k_w_per_m_k": 0.788, "along_x_y_and_z_at_300_k_w_per_m_k": [0.852, 0.82, 0.694], "by_temperature_w_per_m_k": {"100 K": 0.426, "150 K": 0.571, "200 K": 0.668, "250 K": 0.737, "300 K": 0.788, "400 K": 0.859, "500 K": 0.903, "600 K": 0.932}}, "dielectric_response": {"method": "Perturbation theory in r²SCAN+rVV10 by our DFT code, on a shifted 2×2×2 mesh, with the ions' part from the harmonic modes at Γ. One soft mode can dominate that part in a cell.", "known_error": "These weren't themselves checked against measurements. In 356 oxide cells both constants were a median 2% above those of a method in VASP, whose static constant erred by about 25% against measured oxides. That one was 1.6 to 1.8 times too high for five of nine films with much La or Zr, and only 0.4 to 0.6 of the four highest measured constants, those of Nb₂O₅, SrTa₂O₆, LaLuO₃ and a bismuth borate.", "electronic_dielectric_constant": 2.64, "static_dielectric_constant": 7.08, "mean_born_charges_e": {"Ca": 2.34, "O": -1.79, "Si": 3.27, "Zn": 1.96, "Zr": 4.34}}, "run_times": ["r²SCAN+rVV10 relaxation, perturbation theory with a field and Allen–Feldman sums in our DFT code (101 atoms): 486 s on 16 vCPUs (AMD EPYC)."]}